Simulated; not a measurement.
{"series": "Permittivity and gap: perovskite CaTiO₃ with 2 M for Ca and 2 Zr for Ti in 8 formula units, with its cations in a quasi-random order, stress-free", "what_changes": "M", "about": "These values are gathered from the members' own records, and the series may have further members that aren't given here. A pair of members is compared in the methods that have both. The methods disagree on it if two put it in opposite orders, each by more than any stated margin, and it's otherwise too close to tell if one is within that margin. Signs are counted likewise. A percentage is null where the mean size is within the margin. Agreement between methods doesn't show that they're right.", "quantities": [{"quantity": "1000 over the mean static permittivity", "methods_and_checks": ["DFT in VASP at 0 K, in small ordered cells, from structures that the learned potential PET-MAD proposed. Each functional has its own relaxations. A ferroelectric cell's permittivity is that of one frozen domain. So a dopant or strain that makes it more polar can lower it here, and yet raise it at room temperature, by bringing the Curie point nearer. No such permittivity has a check against measurements. Of the checks against measurements that bear on such cells, r²SCAN+rVV10 passed 2 and missed 3, as the members' records say. It missed the check of changes with doping and alloying. A doped cell is one arrangement in one shape of cell, either of which can decide the sign of a change. Undoped CaTiO₃'s permittivity in r²SCAN+rVV10 is about 290 to 590 along its axes, against a measured 170 at room temperature (quoted by Železný and others)."], "members": [{"member": "Ba", "note": "As the cell repeats, its added Ba and Zr atoms form endless rows of sites under 4 Å apart. Its own record lists a doubt."}, {"member": "Sr", "note": "As the cell repeats, its added Sr and Zr atoms form endless rows of sites under 4 Å apart. Its own record lists a doubt."}]}, {"quantity": "the permittivity between fields of ±1 MV/cm along the most polarisable axis", "methods_and_checks": ["DFT in VASP at 0 K, in small ordered cells, from structures that the learned potential PET-MAD proposed. Each functional has its own relaxations. Of the checks against measurements that bear on such cells, r²SCAN+rVV10 passed none and missed 1, as the members' records say. A doped cell is one arrangement in one shape of cell, either of which can decide the sign of a change."], "members": [{"member": "Ba", "note": "As the cell repeats, its added Ba and Zr atoms form endless rows of sites under 4 Å apart. Its own record lists a doubt."}, {"member": "Sr", "note": "As the cell repeats, its added Sr and Zr atoms form endless rows of sites under 4 Å apart. Its own record lists a doubt."}]}, {"quantity": "the gap, in eV", "methods_and_checks": ["DFT in VASP at 0 K, in small ordered cells, from structures that the learned potential PET-MAD proposed. Each functional has its own relaxations, but for the hybrids and any G₀W₀, which are on the r²SCAN+rVV10 structures. Of the checks against measurements that bear on such cells, HSE06 passed 1 and missed none, as the members' records say. A doped cell is one arrangement in one shape of cell, either of which can decide the sign of a change."], "members": [{"member": "Ba", "note": "As the cell repeats, its added Ba and Zr atoms form endless rows of sites under 4 Å apart. Its own record lists a doubt.", "r²SCAN+rVV10": 3.06, "PBEsol": 2.66, "LDA": 2.66, "HSE06": 4.22, "dielectric-dependent hybrid": 4.34}, {"member": "Sr", "note": "As the cell repeats, its added Sr and Zr atoms form endless rows of sites under 4 Å apart. Its own record lists a doubt.", "r²SCAN+rVV10": 3.08, "PBEsol": 2.68, "LDA": 2.67, "HSE06": 4.25, "dielectric-dependent hybrid": 4.37}], "agreement": {"margin": 0.02, "all methods": {"on_each_member's_sign": {"agree": 2, "disagree": 0}, "on_each_pair's_order": {"agree": 0, "disagree": 0, "too_close_to_tell": 1}}, "PBEsol against r²SCAN+rVV10": {"on_each_member's_sign": {"agree": 2, "disagree": 0}, "on_each_pair's_order": {"agree": 0, "disagree": 0, "too_close_to_tell": 1}, "mean_difference": -0.4, "mean_absolute_difference_as_percent_of_the_mean_size": 13.0, "mean_absolute_difference_in_changes_between_members_as_percent_of_their_mean_size": 0.0}, "LDA against r²SCAN+rVV10": {"on_each_member's_sign": {"agree": 2, "disagree": 0}, "on_each_pair's_order": {"agree": 0, "disagree": 0, "too_close_to_tell": 1}, "mean_difference": -0.405, "mean_absolute_difference_in_changes_between_members_as_percent_of_their_mean_size": 50.0}, "HSE06 against r²SCAN+rVV10": {"on_each_member's_sign": {"agree": 2, "disagree": 0}, "on_each_pair's_order": {"agree": 0, "disagree": 0, "too_close_to_tell": 1}, "mean_difference": 1.16, "mean_absolute_difference_as_percent_of_the_mean_size": 37.9, "mean_absolute_difference_in_changes_between_members_as_percent_of_their_mean_size": 50.0}, "dielectric-dependent hybrid against r²SCAN+rVV10": {"on_each_member's_sign": {"agree": 2, "disagree": 0}, "on_each_pair's_order": {"agree": 0, "disagree": 0, "too_close_to_tell": 1}, "mean_difference": 1.28, "mean_absolute_difference_as_percent_of_the_mean_size": 41.9, "mean_absolute_difference_in_changes_between_members_as_percent_of_their_mean_size": 50.0}}}]}